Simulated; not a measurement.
{"material": "amorphous SiO₂/largely crystalline HfO₂ with an oxide layer of 75% Sc and 25% Ga", "family": "dipole layers between amorphous silica and largely crystalline hafnia", "design": {"dopant": "Ga", "codopant": "Sc", "share": 75}, "added_cations_1e14_per_cm2": {"Ga": 1.81, "Sc": 5.44}, "method": "Learned potentials made this structure. NEP89 quenched the two films, and PET-MAD relaxed them, and then, with every mass set to 25 u, melted the middle of the stack at 5000 K, held it at 3200 K for 4.5 ps, cooled it to 1400 K in 9 ps and then to 100 K, and relaxed it. r²SCAN at 500 eV (PAW, Γ point, dipole correction) then relaxed it for up to 12 steps, towards 0.12 eV/Å. Atoms tagged 0 stayed where the potentials put them, and those tagged 2 moved as one body. The undoped stacks' and crystalline oxides' values were calculated beforehand in the DFT code, with the same PAW files. A threshold shift is the vacuum step of a blank, which is the same stack with a layer of HfO₂, less this stack's.", "check_against_measurements": "This method missed its check: for six elements, differences between mean shifts were 0.32 V off, where 0.25 was allowed and predicting no change gives 0.44. That supports a large change's direction, and not its size. The other quantities are unchecked. No measured shift was compared for Ga. Measured with Sc alone, in other stacks: −0.05 V for a whole film of its oxide, with fixed charge taken out (Adachi et al., ECS Transactions 11(4), 157, 2007).", "limits": "There is no silicon channel, gate metal or fixed charge, and the layer was put at the interface by hand. The potentials have no explicit long-range electrostatics. PET-MAD's energies favour large dipoles more than r²SCAN's do, so it probably exaggerates differences between layers. The slab's free faces can set its gap. The melt's height is fixed by an assumed volume for each oxide, which the added thickness mostly repeats.", "note": "This is one small glass. Its step scatters from glass to glass by 0.6 to 1.2 V, depending on the layer, so only the mean of many is a prediction. A state's shares are as the DFT code divides it among the atoms, and another division would give other shares.", "zero_of_the_shifts": "The blank only adds HfO₂ to HfO₂, which should shift nothing, yet its vacuum step lies 0.26 ± 0.05 V from that of the stack with no layer, for an unknown cause. So the zero of these shifts is unsure by about that much, and those from the blank were mostly more negative than the measured ones. This layer's mean shift is negative from the blank and positive from the stack with no layer, so the calculation doesn't show which way it moves a threshold.", "threshold_shift_of_all_cells_V": {"mean": -0.206, "standard_error": 0.065, "cells": 125, "mean_from_the_stack_with_no_layer": 0.062}, "r2SCAN": {"vacuum_step_hafnia_less_silica_eV": -0.702, "slab_gap_eV": 3.943, "highest_filled_state_shares": {"Si": 0.0, "O": 0.95, "Hf": 0.05, "Sc": 0.0, "Ga": 0.0}, "lowest_empty_state_shares": {"Si": 0.01, "O": 0.3, "Hf": 0.24, "Sc": 0.46, "Ga": 0.0}, "threshold_shift_V": -0.671, "largest_force_left_eV_per_angstrom": 0.104, "dopants": {"Ga": {"effective_coordination_number": 4.45, "oxygen_bond_angstrom": 1.88, "share_of_its_oxygens_on_Si": 0.33, "share_of_its_oxygens_on_Hf": 0.78}, "Sc": {"effective_coordination_number": 5.15, "oxygen_bond_angstrom": 2.113, "share_of_its_oxygens_on_Si": 0.48, "share_of_its_oxygens_on_Hf": 0.65}}, "Si_O_Si_bridges": 41, "oxygens_on_one_Si": 14, "O_O_bonds": 0}, "structure_from_the_learned_potentials": {"cell_angstrom": [10.5, 10.5, 28.0], "elements": "Si Si Si O Si O Si O O O O Si Si Si Si O O Si O Si Si O O Si O Si O O Si O O Si O Si O Si Si O Si Si Si O O O O O O O O Si O O O O Si O O O O O O O O O O O O O O O O O O Hf Hf O O O O O O O O O Hf O O O O O O O O Hf O O O Hf O Hf O O Hf O Hf Hf Hf O O O Hf O O Hf Hf O O Hf O O Hf Hf O O O Hf Hf O O Hf Hf O Hf O O O O Hf Hf O O Hf O O Sc O Sc O Sc Ga O O Sc O Sc O O Sc O O Ga O O O", "tags": "10111100011101110101110110100110100001000111000001010100100100000101011121111211211122212221211122121122112222222211222211212111121121211212122111111111111111111111", "positions_angstrom": [[3.066, 7.368, 10.967], [4.583, 10.281, 6.025], [5.588, 5.907, 11.091], [1.65, 7.484, 11.769], [1.153, 7.759, 13.295], [8.452, 3.816, 9.972], [7.96, 3.932, 8.411], [3.571, 0.845, 5.267], [2.392, 4.998, 7.529], [2.929, 0.419, 12.407], [5.972, 6.715, 9.692], [6.742, 5.244, 13.98], [2.43, 1.911, 5.784], [2.604, 10.338, 10.947], [4.68, 2.961, 10.431], [2.984, 0.809, 9.751], [4.439, 0.126, 7.628], [1.767, 3.779, 11.478], [9.932, 1.533, 7.284], [9.562, 4.766, 10.746], [9.834, 10.342, 10.734], [4.29, 6.662, 11.774], [4.771, 2.489, 8.806], [2.357, 7.314, 15.765], [5.427, 4.383, 10.582], [3.667, 1.329, 8.43], [3.104, 6.426, 9.644], [2.744, 3.464, 5.356], [8.448, 7.494, 6.582], [9.458, 3.134, 17.117], [3.511, 0.308, 14.919], [3.612, 7.319, 6.312], [2.036, 4.821, 12.741], [7.721, 10.218, 5.844], [0.664, 5.128, 5.664], [2.115, 6.365, 8.361], [6.062, 6.389, 8.051], [9.377, 0.544, 12.14], [2.249, 4.91, 5.904], [8.604, 1.15, 8.137], [9.87, 1.815, 5.68], [3.105, 3.352, 10.726], [0.959, 10.406, 10.971], [0.644, 4.416, 10.454], [9.361, 3.34, 5.342], [0.924, 1.578, 5.215], [7.606, 2.42, 7.952], [9.434, 7.773, 7.86], [8.337, 8.736, 5.542], [9.838, 7.438, 9.39], [4.711, 6.505, 7.191], [5.301, 1.899, 11.489], [7.852, 10.403, 7.456], [9.633, 8.787, 10.288], [9.651, 4.77, 6.086], [9.295, 4.494, 7.659], [0.762, 6.772, 9.109], [6.132, 10.405, 5.498], [3.072, 6.178, 5.256], [9.338, 4.351, 12.294], [4.128, 8.732, 5.726], [7.008, 7.414, 7.276], [8.808, 6.131, 5.752], [6.715, 4.896, 8.04], [2.352, 7.602, 7.322], [2.558, 7.55, 14.148], [8.712, 0.802, 5.1], [0.01, 6.655, 13.656], [2.51, 1.845, 7.411], [9.12, 0.78, 9.618], [9.121, 6.263, 10.268], [1.024, 2.597, 12.296], [8.575, 1.582, 22.826], [3.298, 3.094, 18.716], [5.729, 10.427, 18.668], [4.321, 4.958, 19.004], [5.696, 10.261, 16.701], [8.545, 3.333, 20.872], [4.097, 3.431, 16.861], [7.197, 1.168, 14.108], [0.89, 8.568, 22.9], [10.336, 5.17, 15.659], [1.795, 3.46, 14.972], [0.236, 10.256, 17.722], [4.7, 5.07, 21.356], [8.579, 8.574, 22.836], [8.542, 10.321, 20.88], [0.85, 7.853, 16.074], [5.819, 3.324, 21.06], [3.329, 1.575, 22.838], [8.548, 6.832, 20.87], [9.844, 1.658, 19.224], [0.575, 6.826, 21.07], [0.252, 4.306, 13.921], [2.484, 1.516, 17.602], [6.91, 3.243, 17.01], [3.331, 8.565, 22.826], [7.289, 6.823, 22.452], [7.27, 8.957, 18.564], [9.955, 5.078, 21.357], [4.18, 2.736, 14.138], [9.19, 6.737, 17.236], [7.284, 3.328, 22.452], [3.296, 6.804, 20.878], [8.09, 7.039, 18.803], [8.894, 10.268, 18.73], [9.955, 8.573, 21.369], [3.29, 10.327, 20.881], [3.29, 3.314, 20.872], [3.329, 5.061, 22.832], [9.956, 1.576, 21.364], [0.888, 1.576, 22.894], [0.886, 5.076, 22.89], [7.287, 10.325, 22.46], [5.628, 4.833, 17.144], [2.696, 5.757, 15.954], [0.567, 3.326, 21.074], [2.04, 10.322, 22.47], [6.14, 8.571, 22.884], [0.568, 10.323, 21.086], [2.987, 2.021, 15.672], [0.418, 5.415, 17.658], [6.134, 5.074, 22.881], [1.384, 3.654, 18.192], [8.576, 5.082, 22.823], [3.776, 7.02, 18.584], [0.464, 1.807, 17.512], [4.59, 8.738, 19.254], [4.621, 1.592, 19.233], [2.039, 6.818, 22.463], [10.479, 9.682, 15.803], [8.845, 8.684, 15.18], [4.698, 1.575, 21.362], [9.604, 8.453, 19.322], [6.136, 1.581, 22.885], [7.326, 1.213, 18.842], [1.855, 6.595, 18.306], [4.707, 8.569, 21.359], [8.186, 3.308, 18.706], [5.814, 10.325, 21.076], [8.702, 0.477, 16.434], [2.039, 3.322, 22.461], [5.821, 6.82, 21.061], [7.14, 5.104, 18.673], [3.442, 4.678, 14.348], [5.589, 9.472, 14.128], [4.821, 1.01, 13.289], [9.636, 2.565, 14.18], [8.095, 2.412, 15.628], [9.33, 6.826, 15.282], [5.436, 6.76, 17.474], [3.328, 8.931, 10.606], [0.828, 0.824, 13.137], [3.416, 8.26, 16.585], [8.269, 2.403, 12.747], [7.715, 6.19, 14.792], [7.276, 3.703, 13.966], [7.238, 9.948, 15.166], [0.669, 9.289, 13.691], [0.915, 0.987, 15.425], [4.458, 9.404, 15.577], [9.673, 5.024, 19.206], [5.372, 5.202, 14.938], [6.527, 5.776, 12.424]]}, "structure_after_r2SCAN": {"cell_angstrom": [10.5, 10.5, 28.0], "elements": "Si Si Si O Si O Si O O O O Si Si Si Si O O Si O Si Si O O Si O Si O O Si O O Si O Si O Si Si O Si Si Si O O O O O O O O Si O O O O Si O O O O O O O O O O O O O O O O O O Hf Hf O O O O O O O O O Hf O O O O O O O O Hf O O O Hf O Hf O O Hf O Hf Hf Hf O O O Hf O O Hf Hf O O Hf O O Hf Hf O O O Hf Hf O O Hf Hf O Hf O O O O Hf Hf O O Hf O O Sc O Sc O Sc Ga O O Sc O Sc O O Sc O O Ga O O O", "tags": "10111100011101110101110110100110100001000111000001010100100100000101011121111211211122212221211122121122112222222211222211212111121121211212122111111111111111111111", "positions_angstrom": [[3.061, 7.337, 10.938], [4.583, 10.281, 6.025], [5.581, 5.917, 11.061], [1.608, 7.405, 11.656], [1.075, 7.658, 13.171], [8.42, 3.764, 9.962], [7.96, 3.932, 8.411], [3.571, 0.845, 5.267], [2.392, 4.998, 7.529], [2.858, 0.375, 12.34], [5.97, 6.729, 9.674], [6.677, 5.11, 13.848], [2.43, 1.911, 5.784], [2.558, 10.29, 10.886], [4.674, 2.957, 10.411], [2.975, 0.783, 9.725], [4.439, 0.126, 7.628], [1.722, 3.703, 11.383], [9.932, 1.533, 7.284], [9.542, 4.717, 10.701], [9.798, 10.272, 10.688], [4.283, 6.651, 11.758], [4.771, 2.489, 8.806], [2.271, 7.176, 15.628], [5.387, 4.393, 10.572], [3.667, 1.329, 8.43], [3.121, 6.396, 9.619], [2.744, 3.464, 5.356], [8.448, 7.494, 6.582], [9.323, 2.987, 16.867], [3.497, 0.154, 14.785], [3.612, 7.319, 6.312], [1.98, 4.727, 12.655], [7.721, 10.218, 5.844], [0.664, 5.128, 5.664], [2.115, 6.365, 8.361], [6.062, 6.389, 8.051], [9.341, 0.437, 12.097], [2.249, 4.91, 5.904], [8.604, 1.15, 8.137], [9.87, 1.815, 5.68], [3.088, 3.305, 10.673], [0.921, 10.328, 10.843], [0.608, 4.361, 10.361], [9.361, 3.34, 5.342], [0.924, 1.578, 5.215], [7.606, 2.42, 7.952], [9.434, 7.773, 7.86], [8.337, 8.736, 5.542], [9.822, 7.399, 9.379], [4.711, 6.505, 7.191], [5.329, 1.879, 11.42], [7.852, 10.403, 7.456], [9.55, 8.724, 10.283], [9.651, 4.77, 6.086], [9.295, 4.494, 7.659], [0.762, 6.769, 9.102], [6.132, 10.405, 5.498], [3.072, 6.178, 5.256], [9.293, 4.291, 12.229], [4.128, 8.732, 5.726], [7.008, 7.414, 7.276], [8.808, 6.131, 5.752], [6.715, 4.896, 8.04], [2.352, 7.602, 7.322], [2.477, 7.456, 14.025], [8.712, 0.802, 5.1], [-0.072, 6.56, 13.507], [2.51, 1.845, 7.411], [9.087, 0.761, 9.615], [9.098, 6.202, 10.207], [0.952, 2.515, 12.157], [8.424, 1.46, 22.58], [3.169, 2.991, 18.491], [5.604, 10.322, 18.432], [4.215, 4.842, 18.769], [5.622, 10.118, 16.466], [8.393, 3.21, 20.626], [4.007, 3.307, 16.65], [7.062, 1.027, 13.871], [0.739, 8.446, 22.654], [10.31, 5.059, 15.514], [1.719, 3.276, 14.825], [0.109, 10.142, 17.497], [4.548, 4.948, 21.11], [8.427, 8.452, 22.59], [8.391, 10.199, 20.634], [0.766, 7.734, 15.916], [5.668, 3.201, 20.814], [3.178, 1.452, 22.592], [8.396, 6.71, 20.624], [9.722, 1.544, 18.979], [0.423, 6.704, 20.825], [0.184, 4.156, 13.809], [2.358, 1.39, 17.42], [6.787, 3.114, 16.793], [3.179, 8.443, 22.58], [7.137, 6.701, 22.206], [7.134, 8.857, 18.326], [9.804, 4.956, 21.111], [4.118, 2.593, 13.994], [9.074, 6.61, 17.061], [7.132, 3.205, 22.206], [3.144, 6.681, 20.632], [7.895, 6.939, 18.566], [8.77, 10.146, 18.496], [9.804, 8.451, 21.123], [3.138, 10.205, 20.635], [3.139, 3.192, 20.626], [3.177, 4.939, 22.586], [9.804, 1.453, 21.118], [0.737, 1.454, 22.648], [0.734, 4.954, 22.644], [7.135, 10.203, 22.214], [5.55, 4.717, 16.959], [2.655, 5.631, 15.81], [0.416, 3.203, 20.828], [1.888, 10.199, 22.224], [5.988, 8.449, 22.638], [0.417, 10.201, 20.84], [2.934, 1.852, 15.514], [0.312, 5.332, 17.499], [5.983, 4.952, 22.636], [1.267, 3.549, 17.955], [8.424, 4.96, 22.577], [3.69, 6.914, 18.363], [0.347, 1.7, 17.275], [4.468, 8.632, 19.017], [4.487, 1.476, 18.985], [1.887, 6.695, 22.217], [10.368, 9.54, 15.606], [8.748, 8.516, 14.975], [4.547, 1.453, 21.116], [9.448, 8.329, 19.076], [5.985, 1.458, 22.639], [7.206, 1.092, 18.601], [1.764, 6.504, 18.102], [4.555, 8.447, 21.114], [8.084, 3.174, 18.48], [5.663, 10.202, 20.83], [8.582, 0.34, 16.172], [1.888, 3.199, 22.215], [5.669, 6.698, 20.815], [7.038, 4.956, 18.473], [3.369, 4.508, 14.238], [5.523, 9.286, 13.906], [4.824, 0.892, 13.172], [9.524, 2.44, 14.013], [7.954, 2.274, 15.415], [9.26, 6.687, 15.121], [5.446, 6.658, 17.329], [3.312, 8.895, 10.561], [0.765, 0.757, 13.054], [3.358, 8.108, 16.427], [8.166, 2.287, 12.552], [7.665, 5.911, 14.79], [7.13, 3.551, 13.734], [7.16, 9.792, 14.939], [0.596, 9.188, 13.541], [0.837, 0.836, 15.221], [4.405, 9.2, 15.358], [9.564, 4.852, 18.989], [5.284, 5.086, 14.754], [6.564, 5.794, 12.35]]}, "run_times": ["melt and quench of 2 cells with the learned potential PET-MAD, 64 runs (164 atoms): 4,152 to 5,146 s each on 4 vCPUs (AMD EPYC).", "r²SCAN relaxation, 127 runs (164 atoms): 97 to 1,127 s each on 16 vCPUs (AMD EPYC, Intel Xeon).", "HSE06 single point, 4 runs (164 atoms): 407 to 981 s each on 16 vCPUs (AMD EPYC, Intel Xeon)."]}